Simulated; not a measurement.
{"material": "Fm-3m Au(111) on R-3m As(0001)", "family": "joints between two conductors", "design": {"substrate": "As", "film": "Au", "fit": 1}, "method": "One abrupt interface between two stoichiometric slabs in vacuum, at 0 K, with the film strained to the substrate. Indices are on the axes of each space group's standard setting. Each crystal was relaxed beforehand in r²SCAN+rVV10 in VASP. The learned potential PET-MAD ranked its faces and endings, and with D3 chose the arrangement, and but for magnetic metals and some other magnets set the film's thinning and inner displacements and each slab's far face, which DFT holds as they are. r²SCAN+rVV10 in our DFT code (PAW, 480 eV, dipole correction) relaxed up to 6 Å on each side of the interface, and the same atoms of each slab alone, for up to three pairs of endings. The values are those of the pair with the highest work of separation less the cost of its two cuts, which is the potential's less what the bare slabs gain in DFT.", "check_against_measurements": {"summary": "The works were compared with published values for 30 pairs. The 6 pairs of solid elements, whose values rest on estimated surface energies, were 0.27 J/m² off (root mean square), but the 24 of a metal on a carbide, nitride or boride, mostly measured as liquid drops and then raised by 28% (the median by which the solid metals' calculated surface energies exceed their liquids' measured surface tensions), were 1.3 J/m² too high on average, and their differences hardly beat predicting none (1.15 against 1.26 J/m²). The work functions of 41 faces, nearly all of elements, were 0.31 eV off, and 0.11 eV too low on average. Works between other compounds, and the distance, are unchecked. About a fifth of the library was added after this comparison: most of its magnets, ordered alloys and semimetals, every crystal of over 24 atoms, and those with Pr, Nd or a noble gas.", "properties": {"work of separation": {"bar": "missed, with an error in a change of 1.18 J/m², against a bar of 0.45 and 1.44 for predicting no change", "least_change_taken_as_resolved": "1.45 J/m²"}, "contact potential": {"bar": "missed, with an error in a change of 0.41 eV, against a bar of 0.30 and 0.82 for predicting no change", "least_change_taken_as_resolved": "0.45 eV"}}}, "warnings": ["Nothing tests how far the two crystals would react in time, or whether this interface could be grown. Other faces, endings or oxygen contents can give very different values."], "caution": "Some of these results are doubtful; see the notes after them.", "substrate": {"formula": "As", "space_group": "R-3m", "lattice_lengths_A": [3.765, 3.765, 10.711], "face": "(0001)", "cells_in_the_ending": 1, "outer_planes_before_relaxing": "As, As at 1.3 Å", "bare_work_function_eV": 4.43}, "film": {"formula": "Au", "space_group": "Fm-3m", "lattice_lengths_A": [4.112, 4.112, 4.112], "face": "(111)", "cells_in_the_ending": 1, "outer_planes_before_relaxing": "Au, Au at 2.4 Å", "note": "The lattice lengths are the unstrained crystal's, and the bare levels the strained film's.", "bare_work_function_eV": 5.28}, "fit": "12 cells of Au(111) on 7 of As(0001), with [1-21] along [41-50], in 85.9 Å² and 116 atoms; the film is strained by −1.1% and −1.1% in the plane and +1.6% along its normal", "values": {"work_of_separation_J_per_m2": 1.0, "shortest_distance_across_A": 2.58, "contact_potential_eV": 0.85}, "standard_errors": {}, "definitions": {"work_of_separation_J_per_m2": "The energy to part the interface into two relaxed slabs, with the film still strained.", "shortest_distance_across_A": "The shortest distance between an atom of the substrate and one of the film.", "contact_potential_eV": "The film's work function less the substrate's, on the bare faces that join."}, "search": ["the learned potential PET-MAD, with D3's dispersion, relaxed 32 placings, and has a work of separation of 0.90 J/m² for this one", "As ends, before relaxing and in one cell of its face, in As, As at 1.3 Å"], "other_endings": [], "bonding": "shortest distance across 2.58 Å (Au–As, the film's atom first); contacts within 1.17 times their covalent radii and 0.7 Å of both atoms' shortest: Au–As 10.5 per nm² at 2.58–2.90 Å", "structure": {"cell_A": [[-1.883, 9.783, 0.0], [-7.531, -6.522, 0.0], [0.0, 0.0, 38.4]], "symbols": "As As As As As As As As As As As As As As As As As As As As As As As As As As As As As As As As As As As As As As As As As As As As As As As As As As As As As As As As Au Au Au Au Au Au Au Au Au Au Au Au Au Au Au Au Au Au Au Au Au Au Au Au Au Au Au Au Au Au Au Au Au Au Au Au Au Au Au Au Au Au Au Au Au Au Au Au Au Au Au Au Au Au Au Au Au Au Au Au", "substrate_atoms": 56, "positions_from_the_learned_potential_A": [[-3.76, 6.52, 7.12], [-3.76, -2.17, 8.41], [-5.65, -1.09, 10.71], [-3.77, 6.52, 11.99], [-3.77, -2.17, 14.28], [-5.65, -1.09, 15.57], [-3.77, 6.53, 17.66], [-3.75, -2.19, 19.01], [-3.76, 0.0, 7.12], [-5.64, 1.09, 8.41], [-7.53, 2.17, 10.71], [-3.77, 0.0, 11.99], [-5.65, 1.09, 14.28], [-7.53, 2.18, 15.57], [-3.77, 0.02, 17.76], [-5.65, 1.07, 19.15], [-9.41, 3.26, 7.12], [-1.88, 1.09, 8.41], [-3.76, 2.17, 10.71], [-0.0, 0.0, 11.99], [-1.88, 1.09, 14.28], [-3.77, 2.17, 15.57], [-0.02, 0.02, 17.8], [-1.92, 1.08, 19.12], [-1.88, 3.26, 7.12], [-3.76, 4.35, 8.41], [-5.65, 5.44, 10.71], [-1.88, 3.26, 11.99], [-3.77, 4.35, 14.28], [-5.66, 5.44, 15.58], [-1.87, 3.26, 17.74], [-3.76, 4.37, 18.97], [-5.64, 3.26, 7.12], [-7.53, 4.35, 8.41], [-7.53, -4.35, 10.71], [-5.65, 3.26, 11.99], [-7.53, 4.35, 14.28], [-7.53, -4.35, 15.56], [-5.67, 3.23, 17.76], [-7.5, 4.34, 19.11], [-5.64, -3.26, 7.12], [-7.53, -2.17, 8.41], [-1.88, 5.44, 10.71], [-5.65, -3.26, 11.99], [-7.53, -2.17, 14.28], [-1.88, 5.43, 15.58], [-5.64, -3.28, 17.78], [-7.56, -2.14, 19.07], [-7.53, 0.0, 7.12], [-1.88, 7.61, 8.41], [-1.88, -1.09, 10.71], [-7.53, 0.0, 11.99], [-1.88, 7.61, 14.28], [-1.88, -1.08, 15.58], [-7.51, -0.01, 17.73], [-1.91, 7.59, 18.99], [-4.99, -2.31, 31.28], [-5.3, -0.68, 28.81], [-3.74, -1.22, 26.4], [-4.99, -2.31, 24.0], [-5.32, -0.69, 21.55], [-1.22, 0.95, 31.28], [-1.53, 2.58, 28.81], [-7.5, -4.48, 26.4], [-1.23, 0.93, 24.03], [-1.54, 2.53, 21.6], [-2.16, -1.77, 31.28], [-2.48, -0.14, 28.81], [-0.91, -0.68, 26.4], [-2.16, -1.79, 23.94], [-2.47, -0.15, 21.56], [-4.99, 5.3, 31.28], [-3.42, -2.85, 28.81], [-3.74, 6.39, 26.4], [-4.99, 5.3, 23.94], [-3.44, -2.85, 21.52], [-5.93, -5.03, 31.28], [-6.24, -3.4, 28.81], [-4.68, -3.94, 26.4], [-5.92, -5.03, 24.04], [-6.27, -3.41, 21.63], [-8.75, 2.04, 31.28], [-7.18, -6.12, 28.81], [-7.5, 3.12, 26.4], [-8.76, 2.01, 24.0], [-7.18, -6.12, 21.64], [-2.16, 5.84, 31.28], [-2.48, 7.47, 28.81], [-8.44, 0.41, 26.4], [-2.18, 5.83, 23.92], [-2.46, 7.46, 21.51], [-5.93, 2.58, 31.28], [-6.24, 4.21, 28.81], [-4.68, 3.67, 26.4], [-5.93, 2.58, 23.99], [-6.27, 4.21, 21.57], [-6.87, -0.14, 31.28], [-7.18, 1.49, 28.81], [-5.62, 0.95, 26.4], [-6.88, -0.15, 23.98], [-7.19, 1.49, 21.56], [-7.81, -2.86, 31.28], [-8.12, -1.22, 28.81], [-6.56, -1.77, 26.4], [-7.84, -2.86, 24.02], [-8.13, -1.27, 21.54], [-3.1, 3.12, 31.28], [-3.42, 4.75, 28.81], [-1.85, 4.21, 26.4], [-3.12, 3.12, 23.98], [-3.44, 4.72, 21.5], [-4.05, 0.4, 31.28], [-4.36, 2.04, 28.81], [-2.8, 1.49, 26.4], [-4.05, 0.4, 23.99], [-4.37, 2.02, 21.55]], "relaxed_positions_A": [[-3.76, 6.52, 7.12], [-3.76, -2.17, 8.41], [-5.65, -1.09, 10.71], [-3.77, 6.52, 11.99], [-3.77, -2.17, 14.28], [-5.65, -1.09, 15.56], [-3.75, 6.52, 17.69], [-3.73, -2.22, 19.05], [-3.76, 0.0, 7.12], [-5.64, 1.09, 8.41], [-7.53, 2.17, 10.71], [-3.77, 0.0, 11.99], [-5.65, 1.09, 14.28], [-7.54, 2.17, 15.56], [-3.76, 0.02, 17.83], [-5.64, 1.09, 19.23], [-9.41, 3.26, 7.12], [-1.88, 1.09, 8.41], [-3.76, 2.17, 10.71], [0.0, 0.0, 11.99], [-1.88, 1.09, 14.28], [-3.77, 2.17, 15.56], [-0.0, 0.01, 17.83], [-1.88, 1.08, 19.18], [-1.88, 3.26, 7.12], [-3.76, 4.35, 8.41], [-5.65, 5.44, 10.71], [-1.88, 3.26, 11.99], [-3.77, 4.35, 14.28], [-5.66, 5.43, 15.57], [-1.86, 3.26, 17.78], [-3.74, 4.37, 19.01], [-5.64, 3.26, 7.12], [-7.53, 4.35, 8.41], [-7.53, -4.35, 10.71], [-5.65, 3.26, 11.99], [-7.53, 4.35, 14.28], [-7.53, -4.35, 15.55], [-5.65, 3.23, 17.81], [-7.49, 4.33, 19.16], [-5.64, -3.26, 7.12], [-7.53, -2.17, 8.41], [-1.88, 5.44, 10.71], [-5.65, -3.26, 11.99], [-7.53, -2.17, 14.28], [-1.88, 5.42, 15.57], [-5.63, -3.28, 17.82], [-7.54, -2.14, 19.11], [-7.53, 0.0, 7.12], [-1.88, 7.61, 8.41], [-1.88, -1.09, 10.71], [-7.53, 0.0, 11.99], [-1.88, 7.61, 14.28], [-1.88, -1.08, 15.57], [-7.5, 0.01, 17.79], [-1.91, 7.59, 19.03], [-4.93, -2.32, 31.3], [-5.24, -0.69, 28.82], [-3.68, -1.23, 26.41], [-4.97, -2.31, 24.04], [-5.34, -0.69, 21.64], [-1.16, 0.94, 31.3], [-1.48, 2.57, 28.82], [-7.44, -4.49, 26.41], [-1.21, 0.93, 24.06], [-1.55, 2.53, 21.64], [-2.1, -1.78, 31.3], [-2.42, -0.15, 28.82], [-0.85, -0.69, 26.41], [-2.14, -1.79, 23.99], [-2.49, -0.15, 21.61], [-4.93, 5.29, 31.3], [-3.36, -2.86, 28.82], [-3.68, 6.38, 26.41], [-4.98, 5.3, 23.99], [-3.46, -2.84, 21.56], [-5.87, -5.04, 31.3], [-6.18, -3.41, 28.82], [-4.62, -3.95, 26.41], [-5.91, -5.03, 24.07], [-6.28, -3.4, 21.69], [-8.69, 2.03, 31.3], [-7.12, -6.12, 28.82], [-7.44, 3.12, 26.41], [-8.74, 2.0, 24.03], [-7.18, -6.12, 21.69], [-2.1, 5.83, 31.3], [-2.42, 7.46, 28.82], [-8.38, 0.4, 26.41], [-2.17, 5.81, 23.97], [-2.49, 7.47, 21.55], [-5.87, 2.57, 31.3], [-6.18, 4.2, 28.82], [-4.62, 3.66, 26.41], [-5.92, 2.57, 24.04], [-6.27, 4.23, 21.61], [-6.81, -0.15, 31.3], [-7.12, 1.49, 28.82], [-5.56, 0.94, 26.41], [-6.88, -0.16, 24.04], [-7.2, 1.49, 21.63], [-7.75, -2.86, 31.3], [-8.07, -1.23, 28.82], [-6.5, -1.77, 26.41], [-7.82, -2.87, 24.05], [-8.15, -1.26, 21.57], [-3.05, 3.11, 31.3], [-3.36, 4.75, 28.82], [-1.8, 4.2, 26.41], [-3.11, 3.11, 24.01], [-3.44, 4.73, 21.55], [-3.99, 0.4, 31.3], [-4.3, 2.03, 28.82], [-2.74, 1.49, 26.41], [-4.03, 0.39, 24.03], [-4.39, 2.02, 21.62]], "largest_force_eV_per_A": 0.023}, "notes_on_the_results": {"warnings": ["As has few states at its Fermi level, which its faces, strain or doping can therefore move, and it's calculated without spin–orbit coupling."]}, "run_times": ["structure search with the learned potential PET-MAD and D3 (116 atoms): 135 s on 16 vCPUs (AMD EPYC).", "r²SCAN+rVV10 relaxation of a slab in our DFT code, 3 runs (56 to 116 atoms): 24 to 278 s each on 16 vCPUs (AMD EPYC).", "r²SCAN+rVV10 single point of a slab in our DFT code (116 atoms): 716 s on 60 vCPUs (AMD EPYC).", "r²SCAN+rVV10 single point of a slab in our DFT code, 2 runs (56 to 60 atoms): 266 to 404 s each on 16 vCPUs (AMD EPYC)."]}